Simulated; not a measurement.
{"formula": "MnBO3", "space_group": "C2/c", "property": "band gap", "method": {"name": "HSE06, without phonons or spin–orbit coupling", "program": "dft", "known_error": "In our tests on 44 magnetic insulators of 3d metals, HSE06 missed the measured gap, mostly an edge of absorption, by 0.7 eV on average, and was usually too wide."}, "notes": ["The least direct gap is taken within one spin.", "HSE06's band edges were sought on its k-mesh, at points where the ground state's bands lie at or near their edges, and where its own levels pointed to a narrower gap. So a place that symmetry doesn't fix is usually taken from those bands, and is only rough.", "HSE06 can hold up moments and open a false gap in a compound that is really a metal, as many with one d electron or a mixed valence are.", "Coordinates of k are in the reciprocal axes of the conventional cell.", "The remaining notes are on the crystal's structure and ground state.", "r²SCAN+U can choose the wrong magnetic order, or give one to a crystal that really has none."], "values": {"band_gap_eV": 1.97, "gap_type": "indirect", "valence_top_at": "zone-boundary point k = (1, 0, 0)", "conduction_bottom_at": "near k = (0, 0.62, 0)", "least_direct_gap_eV": 2.13, "least_direct_gap_at": "near k = (0, 0.67, 0)", "sizes_of_the_largest_moments_within_atomic_spheres_μB": {"Mn": 3.39}}, "structure": {"cell": {"a": 8.234, "b": 4.543, "c": 5.825, "beta": 122.88}, "sites": [["Mn", "4c", 0.25, 0.25, 0], ["B", "4e", 0, 0.2352, 0.25], ["O", "4e", 0, 0.5404, 0.25], ["O", "8f", 0.1507, 0.0871, 0.2653]], "relaxed_in": "r²SCAN+U (U = 1.7 eV on Mn)", "starting_structure": "a calculated one from the Materials Project"}, "ground_state": {"method": "r²SCAN+U", "program": "dft", "energy_above_hull_meV_per_atom": 0, "band_gap_eV": 0.5, "magnetic_order": "ferromagnetic"}, "notes_on_the_results": {"notes": ["Both edges belong to the majority spin.", "The remaining notes are on the crystal's structure and ground state.", "The gap depends on the magnetic order: on the k-points of the final runs in r²SCAN+U, an order with opposed spins at +7.6 meV per Mn has a gap about 0.5 eV wider than the given order's."]}, "run_times": {"this_property": ["HSE06 single point with band energies (10 atoms, 100 k-points, bands at 5 k-points, spin-polarised): 25 s on 16 vCPUs (AMD EPYC)."]}}